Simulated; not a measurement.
{"formula": "RbC8", "space_group": "Fddd", "property": "sound speeds, the Debye temperature, and rough estimates of the thermal conductivity", "method": {"name": "Christoffel's equation for sound, starting from the crystal as relaxed in MS2", "program": "VASP 6.6.1", "run_in": "MS2", "by_quantity": ["Debye temperature, longitudinal speed of sound, transverse speed of sound: MS2, from the elastic constants"], "in_general": "The elastic constants, from strained cells in the ground state's own method, give the speeds and the Debye temperature. Cahill's model gives the conductivity of a glass, and Slack's formula a rough one for the crystal, with no scattering calculated and the anharmonicity guessed from Poisson's ratio. In our test on 51 measured crystals, with r²SCAN's elastic constants, Slack's was typically off by a factor of 2.6, either way. The ground state's own program gives the stresses. Our own scripts fit the elastic constants to them, and apply the published formulas."}, "values": {"longitudinal_sound_speed_of_a_polycrystal_in_km/s": 8.85, "shear_sound_speed_of_a_polycrystal_in_km/s": 5.37, "Debye_mean_of_the_sound_speeds_in_km/s": 2.6, "highest_sound_speed_in_any_direction_in_km/s": 15.88, "lowest_sound_speed_in_any_direction_in_km/s": 1.27, "acoustic_impedance_of_a_polycrystal_in_MRayl": 22.1, "Debye_temperature_from_the_elastic_constants_in_K": 326, "least_lattice_thermal_conductivity_at_300_K_by_Cahill's_model_in_W/(m_K)": 1.41, "lattice_thermal_conductivity_at_300_K_by_Slack's_formula_in_W/(m_K)": null}, "structure": {"origin_choice": 2, "cell": {"a": 4.94, "b": 8.556, "c": 22.8}, "sites": [["Rb", "8a", 0.125, 0.125, 0.125], ["C", "32h", 0.1251, 0.2917, 0], ["C", "32h", 0.125, 0.2917, 0.5011]], "relaxed_in": "MS2", "starting_structure": "a calculated one from the Alexandria database"}, "notes_on_the_results": {"notes": ["Sound, from the elastic constants by VASP's MS2: in a polycrystal 8.85 km/s lengthwise and 5.37 in shear, from a bulk modulus of 99.6 GPa, a shear modulus of 72.2 GPa and a density of 2.50 g/cm³. Its acoustic impedance is 22.1 MRayl.", "The three waves' speeds in km/s are 15.88, 10.38 and 1.27 along a; 15.87, 10.38 and 1.36 along b; 3.61, 1.36 and 1.27 along c. Over all directions they range from 1.27 to 15.88.", "Debye temperature: 326 K, from a mean speed of 2.60 km/s, which is over the single crystal's directions and weights the slowest waves most.", "Cahill's model gives 1.41 W/(m K) at 300 K for the conductivity that its lattice would have as a glass, which is roughly the least that it could have.", "In MS2 it is a metal, whose electrons carry and scatter heat, so Slack's estimate is left out."]}, "run_times": {"this_calculation": ["The learned potential PET-OMat, finite-difference Hessian to precondition DFT's relaxation, 6 runs (18 atoms): 10 to 15 s each on 4 vCPUs (AMD EPYC), summing to 81 s.", "VASP, MS2 relaxation in a fixed cell for the elastic constants, 6 runs (18 atoms, 12×12×12 k-mesh): from 26 min (3 steps) to 72 min (5 steps) on 32 vCPUs, summing to 5.8 h.", "Together these used 186 vCPU-hours."]}}